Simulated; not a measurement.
{"formula": "Ag2S", "space_group": "Cmcm", "property": "Seebeck coefficient against doping and temperature", "of": {"carriers": "electrons"}, "method": {"name": "Boltzmann equation at a constant relaxation time, on HSE06's bands with spin–orbit coupling, as our own script fitted them to its levels and r²SCAN's", "program": "The DFT code and BoltzTraP2 26.3.1"}, "notes": ["BoltzTraP2 interpolated the bands from 504 k-points that symmetry leaves distinct, and misses further points near the edges by about 2 meV.", "Each mass is that of one parabolic band with as many electrons and the same conductivity or Seebeck coefficient.", "The values without an axis are for grains of all orientations side by side.", "While one sign of carrier conducts, the coefficient depends on how the relaxation time changes with energy, and not on its length. The second set of values has scattering in proportion to the density of states, which in doped crystals missed measurements by more, nearly always falling short, and sometimes had the wrong sign.", "Doping only moves the Fermi level in the static crystal's bands, which is crude at 10²¹ per cm³. Phonon drag and polarons are left out, and whether the crystal can be so doped or so heated isn't calculated.", "The remaining notes are on the crystal's structure and ground state.", "r²SCAN puts Cu's and Ag's filled d levels too high, so such a compound's gap is typically 0.6 to 1.1 eV too narrow, and can close."], "caution": "Some of these results are doubtful; see the notes after them.", "structure": {"cell": {"a": 4.759, "b": 6.964, "c": 7.379}, "sites": [["Ag", "4a", 0, 0, 0], ["Ag", "4c", 0, 0.3872, 0.25], ["S", "4c", 0, 0.7751, 0.25]], "relaxed_in": "r²SCAN", "starting_structure": "a measured one from the Crystallography Open Database"}, "values": {"net_doping_per_cm3": [1e+18, 1e+19, 1e+20, 1e+21], "seebeck_coefficient_microvolt_per_K": {"300 K": [-401, -212, -74, -38], "600 K": [-503, -308, -143, -73], "900 K": [-578, -382, -206, -103]}, "seebeck_coefficient_with_scattering_by_density_of_states_microvolt_per_K": {"300 K": [-345, -163, -40, -13], "600 K": [-440, -247, -83, -23], "900 K": [-496, -300, -121, -33]}, "seebeck_coefficient_by_axis_microvolt_per_K": {"a": {"300 K": [-406, -216, -66, -38], "600 K": [-498, -302, -131, -72], "900 K": [-566, -370, -193, -100]}, "b": {"300 K": [-390, -201, -87, -37], "600 K": [-505, -312, -155, -70], "900 K": [-585, -390, -214, -100]}, "c": {"300 K": [-406, -217, -76, -40], "600 K": [-510, -316, -151, -78], "900 K": [-591, -395, -221, -110]}}, "conductivity_over_relaxation_time_1e18_per_ohm_m_s": {"300 K": [0.085, 0.83, 7.3, 67], "600 K": [0.077, 0.77, 7.2, 66], "900 K": [0.073, 0.73, 7.1, 65]}, "conductivity_over_relaxation_time_by_axis_1e18_per_ohm_m_s": {"a": {"300 K": [0.12, 1.2, 11, 79], "600 K": [0.11, 1.1, 10, 78], "900 K": [0.1, 1.0, 9.4, 77]}, "b": {"300 K": [0.077, 0.73, 6.1, 63], "600 K": [0.067, 0.66, 6.4, 62], "900 K": [0.065, 0.65, 6.5, 61]}, "c": {"300 K": [0.057, 0.56, 5.2, 59], "600 K": [0.054, 0.54, 5.2, 58], "900 K": [0.053, 0.53, 5.3, 57]}}, "fermi_level_above_the_conduction_band_bottom_eV": {"300 K": [-0.06, 0.01, 0.14, 0.47], "600 K": [-0.17, -0.05, 0.12, 0.46], "900 K": [-0.31, -0.13, 0.09, 0.44]}, "conductivity_mass_in_electron_masses": {"300 K": [0.33, 0.34, 0.38, 0.42], "600 K": [0.36, 0.37, 0.39, 0.43], "900 K": [0.38, 0.39, 0.4, 0.43]}, "seebeck_mass_in_electron_masses": {"300 K": [0.49, 0.49, 0.55, 1.3], "600 K": [0.54, 0.54, 0.61, 1.3], "900 K": [0.64, 0.65, 0.73, 1.2]}, "highest_power_factor_over_relaxation_time_1e10_W_per_m_K2_s": {"300 K": 9.8, "600 K": 35, "900 K": 69}, "doping_at_that_power_factor_per_cm3": {"300 K": 1e+21, "600 K": 1e+21, "900 K": 1e+21}, "seebeck_coefficient_at_that_power_factor_microvolt_per_K": {"300 K": -38, "600 K": -73, "900 K": -103}, "with_a_coefficient_of_at_least_100_microvolt_per_K": {"highest_power_factor_over_relaxation_time_1e10_W_per_m_K2_s": {"300 K": 4.2, "600 K": 21}, "doping_at_that_power_factor_per_cm3": {"300 K": 3e+19, "600 K": 3e+20}, "seebeck_coefficient_at_that_power_factor_microvolt_per_K": {"300 K": -138, "600 K": -100}}, "gap_of_these_bands_eV": 2.09}, "ground_state": {"method": "r²SCAN", "program": "dft", "energy_above_hull_meV_per_atom": 0, "magnetic_order": "none"}, "notes_on_the_results": {"notes": ["The bands are r²SCAN's, corrected by a fit to HSE06's own levels at 77 k-points. Near the edges the fit misses a point that is left out of it by about 13 meV, on average.", "The bands have a gap of 2.09 eV, against a gap of 1.49 eV in r²SCAN with spin–orbit coupling.", "Within 0.3 eV of their bottom, the conduction bands have minima at a point near k = (0, 0.1, 0) (2 valleys) and at Γ (one valley, 0.14 eV higher). Here k is in the reciprocal axes of the conventional cell. Valleys with a barrier of under 15 meV between them count as one.", "The highest power factor is sought among the dopings of 10¹⁷ to 10²¹ per cm³ that give the coefficient the carriers' own sign, and leave the Fermi level within 0.5 eV of the gap. At 300, 600 and 900 K it is still rising at one of those limits. At 300 and 600 K its coefficient is under 100 μV/K in size, so the carriers' own conduction of heat would leave a poor thermoelectric.", "The remaining notes are on the crystal's structure and ground state.", "Its volume ends 8% larger than in the measured structure from which it began, which is beyond the usual error.", "The crystal's relaxation began in space group P2_1/c with 12 atoms in the primitive cell, and ended within 0.03 Å of the higher symmetry of space group Cmcm.", "Only estimates put some other structures of this formula higher, so one may still be lower. They rest partly on a stored DFT result in the DFT code's r²SCAN+rVV10, shifted by a fit to the scale of the DFT code's r²SCAN, and partly on a structure that a learned potential relaxed, and DFT didn't."], "on_the_method": {"known_error": "In our only tests with gaps over 1 eV in r²SCAN, on three oxides and TiCoSb, whose gaps reach 2.2 eV, it fell short of all 14 measured coefficients, typically by a third."}}, "run_times": {"this_property": ["r²SCAN+SOC single point with band energies, 5 runs (6 atoms, 96 k-points): from 15 s (bands at 75 k-points) to 29 s (bands at 110 k-points) on 16 vCPUs (AMD EPYC), summing to 1.8 min.", "r²SCAN+SOC single point with band energies, 3 runs (6 atoms, 96 k-points): from 17 s (bands at 4 k-points) to 21 s (bands at 27 k-points) on 4 vCPUs (AMD EPYC), summing to 57 s.", "Gaussian-process model of a hybrid's correction to the bands, 4 runs: 2 s each on 4 vCPUs (AMD EPYC), summing to 8 s.", "HSE06+SOC single point with band energies, 3 runs (6 atoms, 32 k-points, light settings): from 1.7 min (bands at 20 k-points) to 2.0 min (bands at 25 k-points) on 16 vCPUs (AMD EPYC), summing to 5.6 min.", "BoltzTraP2, band interpolation and Boltzmann transport (6 atoms, 6 bands, 504 irreducible k-points): 9 s on 4 vCPUs (AMD EPYC).", "BoltzTraP2, band interpolation and search for valleys (6 atoms, 6 bands, 504 irreducible k-points): 6 s on 4 vCPUs (AMD EPYC).", "Together these used 2.1 vCPU-hours."]}}